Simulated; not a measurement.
{"formula": "TlMnCl3", "space_group": "Pm-3m", "property": "a calculation that gave no result", "of": {"calculation": "magnetocrystalline anisotropy", "settings": {"functional": "r2SCAN", "self-consistent": false}}, "method": {"name": "magnetocrystalline anisotropy, for the crystal as relaxed in r²SCAN+U+rVV10 (U = 1.7 eV on Mn)", "program": "dft"}, "notes": ["The remaining notes are on the crystal's structure and ground state.", "A real form can lie above another if it is made at high pressure or temperature. DFT can also misrank two forms, as r²SCAN puts rutile above anatase, and hcp Co above bcc.", "In our tests on five chlorides and bromides, the gap in r²SCAN with a U was up to 1.5 eV too narrow.", "With spin–orbit coupling a gap in r²SCAN+U+rVV10 is usually too narrow, so it needn't be nearer the real one than the gap without.", "r²SCAN+U+rVV10 can choose the wrong magnetic order, or give one to a crystal that really has none."], "caution": "The crystal's structure or ground state is in some doubt; see the notes after the results.", "structure": {"cell": {"a": 4.989}, "sites": [["Tl", "1a", 0, 0, 0], ["Mn", "1b", 0.5, 0.5, 0.5], ["Cl", "3c", 0, 0.5, 0.5]], "relaxed_in": "r²SCAN+U+rVV10 (U = 1.7 eV on Mn)", "starting_structure": "a calculated one from the Materials Project"}, "ground_state": {"method": "r²SCAN+U+rVV10", "program": "dft", "energy_above_hull_meV_per_atom": 16, "magnetic_order": "antiferromagnetic"}, "notes_on_the_results": {"notes": ["It gave no orbital moments. Spin–orbit coupling is added to the collinear state by second variation. In r²SCAN the spin moments within atomic spheres are Mn ±4.36 μB. This calculation leaves out the U, so its moments and gap differ from the ground state's. Without spin–orbit coupling, and on a rough k-mesh, the gap is about 3.6 eV. The crystal and its order are cubic, so to second order in the coupling no direction is favoured. The fourth-order constant that is left isn't calculated. Orbital moments within atomic spheres are all under 0.002 μB. The finest k-mesh has 64 points, with 140 empty bands and a smearing of 0.05 eV.", "The remaining notes are on the crystal's structure and ground state.", "The crystal lies 16 meV per atom above another structure of this formula, one from the Materials Project in space group Pnma."]}, "run_times": {"this_calculation": ["r²SCAN single point with force-theorem magnetic anisotropy (10 atoms, 4×4×4 k-mesh, spin-polarised): 28 s on 4 vCPUs (AMD EPYC)."]}}